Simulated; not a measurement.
{"material": "Al0.67Sc0.33N with La on 16.7% of the cation sites, as a (0001) film at -3% biaxial strain", "wanted": "its permittivity, stiffness and piezoelectric constants", "series": ["Wurtzites with 8 La on cation sites, in a cell of 48 formula units, as a film at -3% strain: the host changes", "Al0.67Sc0.33N with 8 X on cation sites, in a cell of 48 formula units, as a film at -3% strain: the element X changes", "Al0.67Sc0.33N with n La on cation sites, in a cell of 48 formula units, as a film at -3% strain: the number n changes", "Al0.67Sc0.33N with 8 La on cation sites, in a cell of 48 formula units, as a film: the strain changes"], "method": "Plane-wave PAW DFT in our DFT code, at 0 K, in a neutral periodic cell of 48 formula units, Al24Sc16La8N48, with a smooth cutoff centred at 570 eV (510 in HSE06). Structures were searched with the learned potential PET-MAD, and relaxed on the forces of r²SCAN+rVV10. The cations are in one fixed quasi-random arrangement. The film is a bulk cell with no surfaces, whose plane is held at this strain from the same composition's stress-free wurtzite phase (positive is tensile). Its height is free. Values in r²SCAN, PBEsol and LDA are each relaxed again in that functional, on its own lattice. Gaps are between the last filled and the first empty level on four k-points that include Γ, after a search for lower electronic states, and HSE06's are on the r²SCAN+rVV10 structures. Optical permittivities and Born charges are by perturbation theory, on k-points that our DFT code refines. The ions' harmonic response, the stiffness and the Berry phases are by finite differences on the k-point (¼, ¼, ¼).", "definitions": "Permittivities are relative and at fixed strain, stiffnesses are at fixed field, and piezoelectric constants are the proper ones. All are those of one domain, with no part from moving walls, hopping defects or a change of phase. Axis 3 is c, from a cation to the anion that it bonds along c, and the tensors are averaged about it. d33f = e33/C33 and e31f = e31 − e33·C13/C33 are a clamped film's, kt² = e33²/(e33² + ε₀·ε33·C33), and the sound speed is the longitudinal one at open circuit. Stiffnesses are the slopes of the stress in the strained state, and C13 is that of σ3. The effective polar frequency is that at which one vibration with all the Born charges' strength would give the ions' part of the permittivity. The shifts are means along axis 3, for a field or a strain along it, and linearity is tested only there. Coordinations are Hoppe's effective ones.", "known_errors": ["Mean errors of r²SCAN+rVV10 against measurements at room temperature, with marks that were set beforehand: undoped wurtzites' stiffness, 5% on 15 values (mark 10%); undoped wurtzites' piezoelectric constants, 17% on 6 values (mark 20%); undoped wurtzites' static permittivity, 8% on 5 values (mark 15%); AlScN's stiffness, 5% on 14 values (mark 10%) and 8% on 6 changes with doping (mark 50%); AlScN's piezoelectric constants e, 10% on 11 values (mark 20%) and 22% on 2 changes with doping (mark 50%); AlScN's piezoelectric constants d, 13% on 7 values (mark 30%); d33 in wurtzite alloys other than AlScN, 57% on 4 values (mark 30%), which misses; their gain in d33, 37% on 6 changes with doping (mark 50%); AlN alloys' coupling, 36% on 7 values (mark 30%) and 65% on 2 changes with doping (mark 50%), which misses; AlN alloys' sound speed, 6% on 5 values (mark 7%) and 20% on 3 changes with doping (mark 50%); AlN alloys' static permittivity, 19% on 8 values (mark 20%); wurtzites' optical permittivity, 12% on 11 values (mark 10%) and 37% on 5 changes with doping (mark 50%), which misses.", "For AlN and its alloys alone, the sizes were off by these amounts: static permittivity −35 to +15% (9 values); constants e −13 to +24% (14 values); constants d −22 to +28% (9 values); coupling −4 to +94% (7 values); stiffness −16 to +14% (19 values); optical permittivity −6 to −3% (3 values).", "Most alloys' measured values are films' or resonators', and laboratories differ by up to about half, so that error may not all be the method's. Strained films, GaN's piezoelectric constants and hosts other than AlN, GaN and ZnO weren't checked against measurements.", "Against denser k-meshes, in three alloys, the semilocal permittivities, stiffnesses and e33 moved by 0.2% at most, and the shears' e by under 2%.", "In 8 polar cells VASP, along our DFT code's patterns of shifts, differed on average by 12.6% in the ions' part of ε33, 1.2% in e33 and 0.3% in C33.", "In 12 nitride alloys, the standard deviation between two or three quasi-random arrangements was 0 to 8% in e33, 1 to 12% in d33f and 0 to 5% in ε33."], "doubts": ["Some of these results are doubtful; see the notes after them."], "phases": {"wurtzite": {"static_permittivity_33": {"r²SCAN+rVV10": 16.1, "r²SCAN": 16.74, "PBEsol": 17.04, "LDA": 16.58}, "static_permittivity_11": {"r²SCAN+rVV10": 13.91, "r²SCAN": 14.32, "PBEsol": 14.71, "LDA": 14.48}, "optical_permittivity_33": {"r²SCAN+rVV10": 5.96, "r²SCAN": 5.91, "PBEsol": 6.57, "LDA": 6.57}, "optical_permittivity_11": {"r²SCAN+rVV10": 5.87, "r²SCAN": 5.82, "PBEsol": 6.46, "LDA": 6.46}, "e33_C_per_m2": {"r²SCAN+rVV10": 1.64, "r²SCAN": 1.83, "PBEsol": 1.76, "LDA": 1.74}, "e31_C_per_m2": {"r²SCAN+rVV10": -0.77, "r²SCAN": -0.42, "PBEsol": -0.72, "LDA": -0.92}, "e15_C_per_m2": {"r²SCAN+rVV10": -0.91, "r²SCAN": -1.07, "PBEsol": -0.94, "LDA": -0.92}, "d33f_pm_per_V": {"r²SCAN+rVV10": 7.12, "r²SCAN": 8.44, "PBEsol": 8.2, "LDA": 7.52}, "e31f_C_per_m2": {"r²SCAN+rVV10": -1.59, "r²SCAN": -1.27, "PBEsol": -1.64, "LDA": -1.87}, "thickness_coupling_kt2_percent": {"r²SCAN+rVV10": 7.6, "r²SCAN": 9.4, "PBEsol": 8.7, "LDA": 8.2}, "C33_GPa": {"r²SCAN+rVV10": 230, "r²SCAN": 217, "PBEsol": 215, "LDA": 231}, "C11_GPa": {"r²SCAN+rVV10": 202, "r²SCAN": 186, "PBEsol": 188, "LDA": 199}, "C12_GPa": {"r²SCAN+rVV10": 130, "r²SCAN": 124, "PBEsol": 122, "LDA": 130}, "C13_GPa": {"r²SCAN+rVV10": 115, "r²SCAN": 101, "PBEsol": 113, "LDA": 126}, "C44_GPa": {"r²SCAN+rVV10": 47, "r²SCAN": 39, "PBEsol": 43, "LDA": 46}, "sound_speed_along_c_km_per_s": {"r²SCAN+rVV10": 7.62, "r²SCAN": 7.5, "PBEsol": 7.41, "LDA": 7.56}, "gap_eV": {"r²SCAN+rVV10": 2.47, "r²SCAN": 2.53, "PBEsol": 2.1, "LDA": 2.07, "HSE06": 3.25}, "lattice_constants_A": {"r²SCAN+rVV10": [3.314, 5.346], "r²SCAN": [3.32, 5.362], "PBEsol": [3.317, 5.327], "LDA": [3.29, 5.279]}, "what_explains_them_in_r²SCAN+rVV10": {"c_over_a": 1.613, "mean_u": 0.385, "least_and_most_buckling_of_a_column_A": [0.29, 0.83], "volume_per_cation_site_A3": 25.43, "density_g_per_cm3": 4.286, "by_element": {"Al": {"coordination": 4.0, "bond_A": 1.911, "bader_charge_e": 2.48, "born_charge_11_33_e": [2.68, 2.72], "shift_against_N_pm_per_MV_per_cm": 0.33, "shift_against_N_pm_per_percent_of_strain": 0.72}, "Sc": {"coordination": 4.0, "bond_A": 2.09, "bader_charge_e": 1.86, "born_charge_11_33_e": [3.12, 3.31], "shift_against_N_pm_per_MV_per_cm": 0.52, "shift_against_N_pm_per_percent_of_strain": 1.82}, "La": {"coordination": 4.0, "bond_A": 2.347, "bader_charge_e": 1.79, "born_charge_11_33_e": [3.91, 3.98], "shift_against_N_pm_per_MV_per_cm": 0.5, "shift_against_N_pm_per_percent_of_strain": 1.2}, "N": {"coordination": 3.4, "bond_A": 1.976, "bader_charge_e": -2.16, "born_charge_11_33_e": [-3.03, -3.12]}}, "mean_stress_in_the_plane_GPa": -5.9, "effective_polar_frequency_11_33_per_cm": [463, 425], "ions'_part_of_the_permittivity_33": {"linear": 10.14, "between fields of ±1 MV/cm": 10.1}, "with_the_ions_clamped": {"e33_C_per_m2": -0.76, "C33_GPa": 348}, "ions'_part_of_e33_C_per_m2": {"linear": 2.39, "between strains of ±0.5%": 2.43}}}}, "changes": {"from": "Al0.67Sc0.33N with La on 16.7% of the cation sites, as a (0001) film at 0% biaxial strain", "the wurtzite phase's static permittivity along c": {"r²SCAN+rVV10": -0.63, "r²SCAN": -0.1, "PBEsol": -0.78, "LDA": -0.92, "methods_agree_on_the_sign": "yes"}, "the wurtzite phase's e33, in C/m²": {"r²SCAN+rVV10": -0.45, "r²SCAN": -0.19, "PBEsol": -0.5, "LDA": -0.62, "methods_agree_on_the_sign": "yes"}, "the wurtzite phase's d33 with its plane clamped, in pm/V": {"r²SCAN+rVV10": -3.44, "r²SCAN": -1.67, "PBEsol": -4.41, "LDA": -5.17, "methods_agree_on_the_sign": "yes"}, "the wurtzite phase's thickness coupling kt², in %": {"r²SCAN+rVV10": -5.4, "r²SCAN": -2.6, "PBEsol": -6.6, "LDA": -8.0, "methods_agree_on_the_sign": "yes"}, "the wurtzite phase's C33, in GPa": {"r²SCAN+rVV10": 32, "r²SCAN": 17, "PBEsol": 36, "LDA": 45, "methods_agree_on_the_sign": "yes"}}, "r²SCAN+rVV10_structure_of_the_wurtzite_phase": {"cell_A": [[9.943, 0.0, 0.0], [0.0, 11.481, 0.0], [0.0, 0.0, 10.693]], "fractional_positions": {"Al": "0.0049 0.0080 0.0030; 0.1687 0.2360 0.0188; 0.9935 0.1545 0.2421; 0.9936 0.0043 0.4896; 0.9977 0.1448 0.7475; 0.1681 0.9341 0.2466; 0.0066 0.5121 0.5138; 0.9993 0.6756 0.7706; 0.1576 0.9229 0.7551; 0.3504 0.1628 0.2471; 0.5024 0.4073 0.2694; 0.5156 0.2507 0.4869; 0.3515 0.5011 0.0121; 0.4955 0.7520 0.0145; 0.5023 0.9272 0.2488; 0.4840 0.7528 0.4910; 0.4946 0.9130 0.7542; 0.8493 0.2361 0.9966; 0.6703 0.1758 0.2382; 0.8367 0.2441 0.4972; 0.6721 0.1534 0.7531; 0.8324 0.9328 0.2439; 0.6548 0.4948 0.4678; 0.8389 0.9231 0.7726", "Sc": "0.1802 0.4145 0.2226; 0.0083 0.4917 0.0090; 0.1756 0.7582 0.9823; 0.1510 0.7701 0.5216; 0.3291 0.9931 0.0037; 0.4905 0.2525 0.9888; 0.3372 0.9913 0.4877; 0.3344 0.1520 0.7457; 0.4951 0.4055 0.7098; 0.3382 0.6867 0.2460; 0.3309 0.5190 0.4806; 0.3311 0.6756 0.7432; 0.6643 0.0048 0.9891; 0.8480 0.3905 0.2814; 0.8358 0.7622 0.9950; 0.6556 0.6747 0.2339", "La": "0.1704 0.2505 0.4755; 0.1748 0.4109 0.7779; 0.0053 0.6805 0.2574; 0.6662 0.0227 0.4999; 0.8303 0.4004 0.7254; 0.6723 0.4636 0.0348; 0.7981 0.7550 0.5281; 0.6368 0.6551 0.7800", "N": "0.0028 0.0015 0.1822; 0.1700 0.2264 0.2039; 0.9718 0.1566 0.4198; 0.1533 0.4472 0.4230; 0.9956 0.9889 0.6821; 0.1531 0.2224 0.6941; 0.0094 0.1642 0.9383; 0.1929 0.4036 0.0084; 0.9914 0.4863 0.1936; 0.1857 0.7852 0.1726; 0.9937 0.6684 0.4744; 0.1508 0.9349 0.4263; 0.0096 0.5287 0.6931; 0.1529 0.7622 0.7232; 0.0059 0.6628 0.9513; 0.1524 0.9325 0.9302; 0.3388 0.0063 0.2015; 0.5029 0.2569 0.1873; 0.3783 0.1572 0.4237; 0.4905 0.4047 0.4454; 0.3283 0.9826 0.6935; 0.5206 0.2239 0.6679; 0.3214 0.1637 0.9431; 0.4763 0.4177 0.9098; 0.3717 0.5061 0.1923; 0.4951 0.7782 0.1839; 0.3162 0.6948 0.4431; 0.5001 0.9010 0.4223; 0.3357 0.5119 0.6704; 0.4909 0.7720 0.6671; 0.3534 0.6570 0.9452; 0.4931 0.8972 0.9317; 0.6620 0.0133 0.2002; 0.8378 0.2309 0.1732; 0.6792 0.2107 0.4107; 0.8541 0.4114 0.4784; 0.6647 0.9895 0.7337; 0.8328 0.1985 0.6692; 0.6771 0.1817 0.9293; 0.8631 0.3898 0.9427; 0.6726 0.4794 0.2567; 0.8175 0.7790 0.1910; 0.6204 0.6542 0.4311; 0.8502 0.9250 0.4198; 0.6504 0.4991 0.6485; 0.8381 0.7602 0.7591; 0.6567 0.6635 0.0059; 0.8471 0.9404 0.9469"}}, "notes_on_the_results": {"doubts": ["The wurtzite phase's softest strain has a modulus of 42 GPa in r²SCAN+rVV10, 26 GPa in r²SCAN, 37 GPa in PBEsol and 41 GPa in LDA, so the constants d that involve it are uncertain."]}, "run_times": ["one phase's search with PET-MAD, and its r²SCAN+rVV10 relaxations in our DFT code, 2 runs (96 atoms): 278 to 316 s each on 8 vCPUs (AMD EPYC).", "one phase's r²SCAN+rVV10 relaxations in our DFT code as a clamped film, with starts and steps from PET-MAD (96 atoms): 153 s on 8 vCPUs (AMD EPYC).", "r²SCAN+rVV10 relaxations and responses to fields and strains, for 1 phase, in our DFT code (96 atoms): 1,164 s on 16 vCPUs (Intel Xeon).", "the phases relaxed again in r²SCAN, in our DFT code, with steps from PET-MAD (96 atoms): 129 s on 8 vCPUs (AMD EPYC).", "r²SCAN relaxations and responses to fields and strains, for 1 phase, in our DFT code (96 atoms): 1,127 s on 16 vCPUs (Intel Xeon).", "the phases relaxed again in PBEsol, in our DFT code, with steps from PET-MAD (96 atoms): 87 s on 8 vCPUs (AMD EPYC).", "PBEsol relaxations and responses to fields and strains, for 1 phase, in our DFT code (96 atoms): 524 s on 16 vCPUs (Intel Xeon).", "the phases relaxed again in LDA, in our DFT code, with steps from PET-MAD (96 atoms): 285 s on 8 vCPUs (Intel Xeon).", "LDA relaxations and responses to fields and strains, for 1 phase, in our DFT code (96 atoms): 676 s on 16 vCPUs (Intel Xeon).", "HSE06 single points in our DFT code, with a search for lower electronic states (96 atoms): 182 s on 16 vCPUs (AMD EPYC)."]}